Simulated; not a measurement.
{"material": "amorphous Hf₅₃Al₃₉Ti₈ oxide", "family": "amorphous high-κ oxides", "design": {"base": "Hf", "second": "Al", "second_percent": 39, "third": "Ti", "third_percent": 8, "fourth": null, "fourth_percent": 0, "nitrogen": 0}, "nominal_atomic_percent": {"Al": 13.9, "Hf": 18.89, "O": 64.35, "Ti": 2.85}, "method": "One cell of this glass, which learned potentials quenched from the melt and DFT then relaxed. One cell's values scatter about the glass's. Springs kept the hot anions from pairing. So fast a quench leaves more disorder than a real glass has, and the composition may really crystallise or unmix. VASP then calculated the cells in r²SCAN+rVV10 at one k-point, without spin. A cell counts as relaxed if no force is over 0.15 eV/Å. A learned potential proposes how the ions follow a strain or a field, and directions in which it slides are pinned. That can leave one cell's modulus a fifth too high. The moduli are Voigt's averages, an upper bound. Neighbours are counted within 1.32 times the cation's usual distance to its three nearest anions, and their means are over the cations. The mean bond length averages each kind of bond's median. The formation energy is from the elements' crystals and molecules, whose runs had their own cutoff and k-meshes, with no correction. The electrons' responses are plain r²SCAN's. The spectrum is of independent electrons on a finer mesh, with the empty bands raised by HSE06's shift. Tauc's line is fitted where α is 30,000 to 200,000 per cm, and no gap is given where it ends well below the cells' lowest transitions. The index is at 633 nm, from ε∞ in a finite field, with that spectrum's dispersion.", "check_against_measurements": {"summary": "Against measurements on dense films and bulk glasses of oxides and oxynitrides, this method's mean error, and its root-mean-square error in a change, were: density 1% low and 5% (45 cases); Young's modulus 18% low and 21% (29 cases); index 1% high and 3% (34 cases); dielectric constant κ 3% low and 37% (76 cases); Tauc gap 13% low and 23% (31 cases, and 1 with no value). Over amorphous materials of all sorts, they were 1% high and 2% for 50 bond lengths, and 1% high and 13% for 53 coordination numbers. No formation energy or thermal conductivity was compared.", "properties": {"density": {"bar": "met", "least_change_taken_as_resolved": "12%"}, "Young's modulus": {"bar": "missed, with an error in a change of 21% (23% among films), against a bar of 11% and 64% for predicting no change", "least_change_taken_as_resolved": "26%"}, "refractive index": {"bar": "missed, with an error in a change of 4.1% among films, against a bar of 3.5% and 19% for predicting no change", "least_change_taken_as_resolved": "7%"}, "dielectric constant κ": {"bar": "missed, with an error in a change of 37% (45% among films), against a bar of 15% and 90% for predicting no change", "least_change_taken_as_resolved": "57%"}, "Tauc gap": {"bar": "missed, with an error in a change of 23%, against a bar of 9% and 39% for predicting no change", "least_change_taken_as_resolved": "26%"}, "mean bond length": {"bar": "missed, with an error in a change of 2.7% among films, against a bar of 2% and 22% for predicting no change", "least_change_taken_as_resolved": "4%"}, "mean coordination number": {"bar": "missed, with an error in a change of 13% (15% among films), against a bar of 10% and 69% for predicting no change", "least_change_taken_as_resolved": "17%"}}}, "atoms_in_the_cell": {"Al": 14, "Hf": 19, "O": 65, "Ti": 3}, "density_g_per_cm3": 6.87, "youngs_modulus_gpa": 151.041, "mean_coordination": 5.583, "mean_bond_length_angstrom": 1.997, "formation_energy_ev_per_atom": -3.503, "static_dielectric_constant": 15.977, "refractive_index": 1.965, "tauc_gap_ev": 4.395, "bulk_modulus_gpa": 138.502, "shear_modulus_gpa": 57.289, "electronic_dielectric_constant": 3.758, "hse06_gap_between_levels_at_gamma_ev": 4.175, "failures": [], "structure_from_the_learned_potential": {"cubic_cell_side_angstrom": 10.64, "positions_angstrom": {"Al": [[9.327, 2.711, 2.624], [8.876, 7.481, 8.294], [2.779, 7.239, 1.426], [6.625, 4.178, 4.492], [2.427, 5.145, 9.81], [1.439, 3.318, 2.008], [0.438, 2.8, 5.371], [6.654, 0.046, 8.983], [8.733, 0.307, 0.563], [5.316, 0.854, 4.597], [4.313, 10.359, 7.298], [6.62, 2.377, 2.318], [4.11, 5.906, 3.909], [4.127, 5.083, 6.739]], "Hf": [[10.544, 2.743, 10.184], [8.497, 1.355, 5.723], [7.619, 5.324, 9.594], [3.125, 9.287, 4.385], [10.504, 8.509, 2.68], [2.601, 2.723, 8.074], [5.037, 9.704, 1.652], [1.1, 8.295, 8.96], [10.311, 5.828, 0.761], [0.453, 5.372, 7.456], [4.827, 7.564, 9.103], [4.368, 2.147, 0.357], [6.194, 2.517, 7.57], [7.746, 8.042, 0.795], [9.583, 5.518, 4.064], [10.348, 8.506, 5.711], [5.278, 5.401, 1.159], [3.257, 2.815, 4.242], [6.786, 6.657, 6.394]], "O": [[9.739, 8.987, 8.568], [7.457, 9.991, 10.395], [10.172, 1.898, 6.881], [3.288, 9.477, 6.268], [9.214, 6.933, 2.199], [0.924, 6.299, 9.547], [3.804, 0.134, 0.293], [8.751, 7.567, 6.489], [1.212, 9.5, 10.574], [0.729, 3.655, 8.568], [0.81, 7.388, 7.068], [9.539, 10.241, 6.243], [3.068, 8.711, 8.949], [5.451, 2.593, 3.934], [5.781, 3.468, 1.09], [0.103, 7.042, 4.316], [3.392, 6.536, 10.509], [7.697, 0.815, 7.717], [3.469, 0.881, 4.353], [4.791, 6.691, 7.3], [7.176, 0.459, 4.434], [3.152, 2.771, 2.03], [9.086, 7.061, 10.185], [2.591, 5.106, 7.868], [1.297, 4.427, 0.562], [4.389, 3.376, 7.352], [3.329, 8.765, 2.088], [0.107, 2.222, 1.513], [3.471, 3.642, 9.908], [8.216, 1.61, 1.648], [5.504, 9.492, 8.352], [9.237, 4.277, 10.542], [9.583, 1.027, 9.779], [7.167, 6.061, 0.955], [5.778, 4.965, 5.927], [8.981, 8.923, 4.074], [7.117, 7.152, 8.478], [2.052, 2.595, 6.118], [5.319, 0.872, 6.377], [1.364, 3.211, 3.771], [1.074, 10.366, 8.091], [1.052, 9.363, 4.131], [9.253, 5.69, 8.119], [7.284, 3.788, 8.529], [1.719, 1.723, 9.931], [5.65, 5.268, 3.279], [9.359, 9.495, 1.354], [3.444, 4.731, 5.059], [5.767, 1.549, 9.419], [3.396, 0.872, 8.29], [5.619, 8.182, 0.322], [6.367, 8.211, 5.337], [3.494, 5.861, 2.24], [5.593, 1.031, 1.741], [7.294, 2.906, 5.86], [7.757, 3.481, 3.189], [3.613, 7.425, 4.485], [6.842, 8.801, 2.397], [1.04, 7.21, 1.564], [5.571, 5.611, 9.761], [7.833, 5.599, 4.877], [5.124, 9.872, 3.755], [10.143, 4.454, 2.464], [9.761, 2.11, 4.296], [10.548, 4.539, 5.663]], "Ti": [[10.03, 0.259, 7.956], [2.377, 10.64, 9.769], [7.144, 9.251, 4.137]]}}, "structure_relaxed_by_dft": {"cubic_cell_side_angstrom": 10.618, "positions_angstrom": {"Al": [[9.337, 2.705, 2.617], [8.843, 7.463, 8.283], [2.771, 7.238, 1.421], [6.621, 4.176, 4.496], [2.422, 5.129, 9.774], [1.437, 3.34, 2.007], [0.445, 2.797, 5.346], [6.641, 0.054, 8.957], [8.702, 0.303, 0.564], [5.32, 0.86, 4.571], [4.297, 10.331, 7.281], [6.629, 2.403, 2.308], [4.093, 5.907, 3.902], [4.107, 5.072, 6.732]], "Hf": [[10.52, 2.737, 10.169], [8.499, 1.349, 5.719], [7.605, 5.293, 9.583], [3.116, 9.295, 4.368], [10.492, 8.492, 2.674], [2.575, 2.695, 8.059], [5.04, 9.696, 1.65], [1.104, 8.264, 8.929], [10.302, 5.817, 0.74], [0.433, 5.341, 7.421], [4.831, 7.549, 9.087], [4.386, 2.153, 0.343], [6.172, 2.535, 7.525], [7.731, 8.013, 0.811], [9.524, 5.517, 4.007], [10.331, 8.483, 5.699], [5.253, 5.408, 1.151], [3.264, 2.819, 4.221], [6.763, 6.646, 6.392]], "O": [[9.719, 8.958, 8.564], [7.406, 9.977, 10.395], [10.175, 1.88, 6.869], [3.251, 9.466, 6.258], [9.19, 6.906, 2.198], [0.913, 6.279, 9.527], [3.791, 0.159, 0.318], [8.72, 7.556, 6.481], [1.204, 9.459, 10.564], [0.714, 3.646, 8.547], [0.793, 7.352, 7.056], [9.501, 10.206, 6.24], [3.068, 8.703, 8.943], [5.468, 2.602, 3.919], [5.792, 3.477, 1.076], [0.09, 7.018, 4.306], [3.379, 6.525, 10.482], [7.673, 0.82, 7.689], [3.464, 0.88, 4.324], [4.77, 6.678, 7.286], [7.17, 0.461, 4.432], [3.157, 2.801, 2.024], [9.063, 7.043, 10.162], [2.572, 5.097, 7.851], [1.295, 4.405, 0.531], [4.357, 3.368, 7.353], [3.32, 8.767, 2.073], [0.13, 2.209, 1.512], [3.462, 3.628, 9.882], [8.213, 1.622, 1.646], [5.502, 9.471, 8.324], [9.215, 4.264, 10.535], [9.55, 1.022, 9.765], [7.154, 6.035, 0.953], [5.773, 4.919, 5.957], [8.963, 8.889, 4.067], [7.086, 7.137, 8.475], [2.053, 2.588, 6.098], [5.29, 0.878, 6.354], [1.369, 3.193, 3.765], [1.076, 10.318, 8.069], [1.035, 9.347, 4.131], [9.216, 5.676, 8.099], [7.298, 3.734, 8.536], [1.703, 1.711, 9.9], [5.631, 5.257, 3.281], [9.332, 9.473, 1.35], [3.432, 4.735, 5.053], [5.733, 1.544, 9.375], [3.38, 0.851, 8.283], [5.602, 8.138, 0.339], [6.343, 8.217, 5.351], [3.471, 5.857, 2.239], [5.608, 1.041, 1.743], [7.293, 2.899, 5.83], [7.78, 3.521, 3.178], [3.635, 7.436, 4.462], [6.822, 8.769, 2.404], [1.036, 7.183, 1.569], [5.55, 5.586, 9.734], [7.796, 5.608, 4.878], [5.118, 9.863, 3.738], [10.184, 4.439, 2.448], [9.752, 2.088, 4.28], [10.507, 4.529, 5.624]], "Ti": [[10.01, 0.24, 7.946], [2.372, 10.603, 9.77], [7.136, 9.227, 4.14]]}}, "run_times": ["melt and quench on the learned potential PET-MAD-S 1.6 (with VASP's single points, to correct its pressure), 6 runs (98 to 101 atoms): 8,665 to 11,299 s each on 4 vCPUs (AMD EPYC).", "r²SCAN+rVV10 relaxation in VASP, 6 runs (98 to 101 atoms): 280 to 5,453 s each on 16 vCPUs (AMD EPYC, Intel Xeon).", "r²SCAN response to a field in VASP, 4 runs (101 atoms): 979 to 1,576 s each on 16 vCPUs (AMD EPYC, Intel Xeon).", "r²SCAN+rVV10 force constants in VASP, 4 runs (101 atoms): 690 to 1,912 s each on 16 vCPUs (AMD EPYC, Intel Xeon).", "r²SCAN+rVV10 elastic constants in VASP, 6 runs (98 to 101 atoms): 1,091 to 1,540 s each on 16 vCPUs (AMD EPYC, Intel Xeon).", "HSE06 levels in VASP, 4 runs (101 atoms): 137 to 178 s each on 16 vCPUs (AMD EPYC, Intel Xeon).", "r²SCAN optical spectrum in VASP, 4 runs (101 atoms): 493 to 918 s each on 16 vCPUs (AMD EPYC)."]}